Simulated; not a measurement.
{"formula": "CuCo2Fe3(PO4)6", "space_group": "P1", "property": "Bader charges", "method": {"name": "r²SCAN+U (U = 3 eV on Cu, 2.3 eV on Co and 2.5 eV on Fe), with Bader's analysis of the density", "program": "our DFT code", "known_error": "In our tests on over 100 crystals, our DFT code's and VASP's mean charges of an element differed by 0.01 e in the median, and by about 0.3 e at most, in perchlorates, where our DFT code's match a calculation with all the electrons."}, "notes": ["Sites are numbered by element in the order of the structure's list, and are given only where an element's atoms differ by 0.05 e or more.", "A Bader charge is not an oxidation state: in a salt it's usually smaller, and in an alloy it also counts how the atoms share the space.", "Our own script averages the atoms' charges, and gives any maximum of the density on a bond between two like atoms of a non-metal or metalloid to those atoms.", "Electrons between the atoms, as in an electride, count as an atom's unless the density has a maximum there.", "The remaining notes are on the crystal's structure and ground state.", "r²SCAN+U can choose the wrong magnetic order, or give one to a crystal that really has none.", "With a U, an order of the d orbitals can distort a crystal far more than it really does."], "caution": "The crystal's structure or ground state is in some doubt; see the notes after the results.", "values": {"mean_charges_e": {"Cu": 1.59, "Co": 1.76, "Fe": 2.06, "P": 3.9, "O": -1.44}, "charges_of_unlike_sites_e": {"O1": -1.46, "O2": -1.45, "O3": -1.38, "O4": -1.49, "O5": -1.43, "O6": -1.44, "O7": -1.4, "O8": -1.46, "O9": -1.48, "O10": -1.43, "O11": -1.45, "O12": -1.47, "O13": -1.47, "O14": -1.46, "O15": -1.42, "O16": -1.47, "O17": -1.48, "O18": -1.45, "O19": -1.44, "O20": -1.4, "O21": -1.47, "O22": -1.39, "O23": -1.45, "O24": -1.42}, "mean_basin_volumes_Å3": {"Cu": 7.7, "Co": 9.1, "Fe": 7.4, "P": 2.8, "O": 14.8}}, "structure": {"cell": {"a": 8.293, "b": 8.322, "c": 8.325, "alpha": 61.79, "beta": 61.88, "gamma": 61.9}, "sites": [["Cu", "1a", 0, 0, 0], ["Co", "1a", 0.1437, 0.1418, 0.1418], ["Co", "1a", 0.6416, 0.6411, 0.6434], ["Fe", "1a", 0.2875, 0.2854, 0.288], ["Fe", "1a", 0.4964, 0.4955, 0.4975], ["Fe", "1a", 0.7883, 0.7873, 0.7878], ["P", "1a", 0.0944, 0.6898, 0.3911], ["P", "1a", 0.1896, 0.5991, 0.8939], ["P", "1a", 0.3909, 0.0923, 0.6908], ["P", "1a", 0.5998, 0.8909, 0.1905], ["P", "1a", 0.6888, 0.3895, 0.0931], ["P", "1a", 0.8928, 0.1899, 0.5995], ["O", "1a", 0.037, 0.6415, 0.8158], ["O", "1a", 0.0505, 0.1993, 0.3979], ["O", "1a", 0.0822, 0.8927, 0.236], ["O", "1a", 0.142, 0.5334, 0.3174], ["O", "1a", 0.1548, 0.7558, 0.9609], ["O", "1a", 0.1974, 0.3969, 0.0508], ["O", "1a", 0.2346, 0.0816, 0.8924], ["O", "1a", 0.249, 0.6506, 0.4659], ["O", "1a", 0.3189, 0.1341, 0.5346], ["O", "1a", 0.3954, 0.5766, 0.7408], ["O", "1a", 0.3966, 0.0454, 0.2007], ["O", "1a", 0.4634, 0.2493, 0.6484], ["O", "1a", 0.5356, 0.3141, 0.1323], ["O", "1a", 0.5482, 0.8911, 0.7053], ["O", "1a", 0.5804, 0.7363, 0.395], ["O", "1a", 0.6416, 0.4627, 0.2507], ["O", "1a", 0.6481, 0.8133, 0.0365], ["O", "1a", 0.7029, 0.5466, 0.8916], ["O", "1a", 0.7374, 0.3937, 0.5775], ["O", "1a", 0.7551, 0.9599, 0.159], ["O", "1a", 0.8177, 0.0348, 0.6434], ["O", "1a", 0.8923, 0.2358, 0.0822], ["O", "1a", 0.8917, 0.703, 0.5462], ["O", "1a", 0.9582, 0.1586, 0.7565]], "relaxed_in": "r²SCAN+U (U = 3 eV on Cu, 2.3 eV on Co and 2.5 eV on Fe)", "starting_structure": "a calculated one from the Materials Project"}, "ground_state": {"method": "r²SCAN+U", "program": "our DFT code", "energy_above_hull_meV_per_atom": 95, "magnetic_order": "ferrimagnetic", "kind_of_order_is_decided_in_this_method": false}, "notes_on_the_results": {"notes": ["The remaining notes are on the crystal's structure and ground state.", "The crystal's structure is within 0.1 Å of space group R3.", "The crystal's relaxation began in space group R3 with 36 atoms in the primitive cell, and didn't keep that symmetry.", "The crystal comes out as a metal with its U, which suits insulators: a U favours moments, and an order of charges or orbitals that would open a gap can be missed."]}, "run_times": {"this_property": ["Our DFT code, r²SCAN+U single point with Bader charges (36 atoms, 6×6×6 k-mesh, spin-polarised): 9.0 min on 16 vCPUs (AMD EPYC)."]}}